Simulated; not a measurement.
{"material": "amorphous SiO₂/largely crystalline HfO₂ with an oxide layer of 50% Mg and 50% U", "family": "dipole layers between amorphous silica and largely crystalline hafnia", "design": {"dopant": "U", "codopant": "Mg", "share": 50}, "added_cations_1e14_per_cm2": {"Mg": 3.63, "U": 3.63}, "method": "Learned potentials made this structure. NEP89 quenched the two films, and PET-MAD relaxed them, and then, with every mass set to 25 u, melted the middle of the stack at 5000 K, held it at 3200 K for 4.5 ps, cooled it to 1400 K in 9 ps and then to 100 K, and relaxed it. r²SCAN at 500 eV (PAW, Γ point, dipole correction) then relaxed it for up to 12 steps, towards 0.12 eV/Å. Atoms tagged 0 stayed where the potentials put them, and those tagged 2 moved as one body. The undoped stacks' and crystalline oxides' values were calculated beforehand in the DFT code, with the same PAW files. A threshold shift is the vacuum step of a blank, which is the same stack with a layer of HfO₂, less this stack's.", "check_against_measurements": "This method missed its check: for six elements, differences between mean shifts were 0.32 V off, where 0.25 was allowed and predicting no change gives 0.44. That supports a large change's direction, and not its size. The other quantities are unchecked. No measured shift was compared for U.", "limits": "There is no silicon channel, gate metal or fixed charge, and the layer was put at the interface by hand. The potentials have no explicit long-range electrostatics. PET-MAD's energies favour large dipoles more than r²SCAN's do, so it probably exaggerates differences between layers. The slab's free faces can set its gap. The melt's height is fixed by an assumed volume for each oxide, which the added thickness mostly repeats.", "note": "This is one small glass. Its step scatters from glass to glass by 0.6 to 1.2 V, depending on the layer, so only the mean of many is a prediction. A state's shares are as the DFT code divides it among the atoms, and another division would give other shares.", "zero_of_the_shifts": "The blank only adds HfO₂ to HfO₂, which should shift nothing, yet its vacuum step lies 0.26 ± 0.05 V from that of the stack with no layer, for an unknown cause. So the zero of these shifts is unsure by about that much, and those from the blank were mostly more negative than the measured ones.", "threshold_shift_of_all_cells_V": {"mean": -0.366, "standard_error": 0.068, "cells": 126, "mean_from_the_stack_with_no_layer": -0.092}, "r2SCAN": {"vacuum_step_hafnia_less_silica_eV": -1.07, "slab_gap_eV": 1.543, "highest_filled_state_shares": {"O": 0.95, "Si": 0.0, "Hf": 0.04, "U": 0.0, "Mg": 0.0}, "lowest_empty_state_shares": {"O": 0.1, "Si": 0.0, "Hf": 0.01, "U": 0.89, "Mg": 0.0}, "threshold_shift_V": -0.574, "largest_force_left_eV_per_angstrom": 0.085, "dopants": {"Mg": {"effective_coordination_number": 4.59, "oxygen_bond_angstrom": 2.065, "share_of_its_oxygens_on_Si": 0.24, "share_of_its_oxygens_on_Hf": 0.41}, "U": {"effective_coordination_number": 4.14, "oxygen_bond_angstrom": 1.998, "share_of_its_oxygens_on_Si": 0.2, "share_of_its_oxygens_on_Hf": 0.5}}, "Si_O_Si_bridges": 44, "oxygens_on_one_Si": 8, "O_O_bonds": 0}, "structure_from_the_learned_potentials": {"cell_angstrom": [10.5, 10.5, 29.0], "elements": "O Si Si O O Si Si O O Si O O Si O O O O O Si O O O O O O O O O Si O O Si O O O Si Si O O O Si O O O Si O O Si O O Si Si Si O Si O O O O Si O O Si Si Si O Si Si O O O O O O Hf O Hf Hf O O O O Hf Hf O Hf O O O O O O Hf Hf O O Hf Hf O O Hf O O Hf Hf O O O O Hf Hf O O Hf O O Hf O O O O O Hf O O Hf O Hf O Hf O O O O Hf O O O Hf O O O O Hf O O O O U O O O O U O O U Mg O U O Mg O Mg Mg O O O", "tags": "011101000001011010001111010101010000000011110111101000111001010111011001112211222121221112221211221122122221111211211122121212111222221211221121111111111111111111111111", "positions_angstrom": [[0.079, 10.281, 7.532], [8.702, 3.753, 12.496], [7.279, 5.843, 10.604], [0.749, 3.432, 9.649], [1.404, 2.57, 7.328], [7.078, 3.493, 8.948], [5.028, 10.358, 6.896], [2.867, 2.865, 5.218], [10.083, 4.404, 7.552], [9.795, 4.608, 5.94], [2.537, 8.238, 8.3], [8.582, 3.087, 9.36], [1.362, 2.436, 5.707], [9.209, 9.261, 11.688], [5.338, 1.212, 12.148], [9.0, 10.304, 5.373], [8.01, 7.251, 10.471], [5.268, 10.115, 8.475], [1.043, 3.939, 8.128], [8.203, 4.44, 5.589], [8.633, 9.251, 9.116], [5.845, 6.061, 11.327], [3.932, 9.925, 10.823], [0.688, 8.962, 10.007], [4.459, 1.349, 6.593], [10.081, 7.562, 14.939], [0.972, 0.906, 5.316], [4.957, 7.824, 9.692], [0.024, 10.211, 5.894], [3.414, 4.99, 14.161], [4.045, 9.175, 6.363], [6.001, 2.602, 11.766], [6.815, 3.069, 7.372], [0.403, 8.743, 5.373], [2.076, 5.134, 7.733], [9.358, 0.05, 8.584], [3.682, 5.298, 7.955], [0.218, 3.483, 5.18], [10.279, 6.094, 5.49], [7.656, 1.917, 5.253], [4.51, 6.536, 10.55], [1.269, 6.473, 9.905], [8.276, 4.974, 11.513], [5.088, 3.774, 12.487], [0.621, 7.326, 6.113], [4.019, 5.371, 9.524], [7.461, 2.719, 12.501], [5.168, 9.42, 9.953], [6.622, 9.534, 10.738], [2.228, 7.192, 5.903], [0.35, 9.093, 11.622], [4.264, 2.882, 6.064], [7.805, 0.562, 6.118], [8.265, 0.832, 7.663], [9.903, 2.574, 10.07], [6.132, 2.85, 10.13], [7.028, 5.116, 9.158], [6.435, 10.212, 6.114], [4.238, 3.925, 7.321], [1.699, 6.46, 11.473], [4.31, 6.599, 7.201], [3.28, 6.816, 11.565], [3.308, 7.849, 6.912], [4.445, 3.771, 13.968], [1.13, 7.804, 8.97], [9.967, 0.999, 9.756], [7.058, 3.302, 5.801], [8.08, 8.848, 10.58], [1.252, 10.167, 12.364], [5.545, 3.432, 5.184], [0.199, 7.421, 7.698], [9.903, 2.866, 11.681], [6.8, 3.615, 20.083], [1.377, 9.419, 17.821], [4.187, 3.691, 22.294], [0.305, 3.693, 23.769], [5.581, 9.027, 19.578], [6.024, 5.462, 16.474], [5.602, 5.446, 21.812], [3.073, 5.44, 22.006], [2.747, 0.189, 23.817], [4.489, 5.036, 17.965], [6.85, 1.94, 23.395], [5.649, 1.945, 19.65], [8.324, 5.441, 22.007], [6.851, 8.939, 23.395], [4.793, 6.866, 15.951], [9.516, 3.727, 20.179], [6.626, 2.74, 17.574], [7.996, 7.189, 23.819], [5.556, 3.694, 23.767], [5.6, 1.943, 21.809], [9.25, 8.814, 19.127], [1.602, 8.938, 23.396], [9.719, 4.868, 17.926], [2.666, 1.969, 11.736], [1.601, 5.439, 23.397], [4.188, 7.191, 22.296], [2.351, 7.602, 15.791], [6.769, 0.459, 18.943], [1.601, 1.94, 23.395], [0.306, 0.193, 23.768], [4.259, 3.724, 20.146], [9.439, 3.69, 22.295], [9.438, 7.192, 22.295], [0.305, 7.195, 23.771], [0.351, 1.944, 21.811], [8.813, 2.03, 15.644], [7.715, 5.958, 15.728], [9.545, 6.289, 16.324], [2.85, 3.735, 18.571], [3.074, 8.94, 22.007], [6.244, 0.57, 15.956], [0.301, 5.41, 19.59], [7.997, 0.189, 23.818], [3.909, 9.659, 13.847], [8.15, 3.775, 18.613], [1.465, 2.158, 17.901], [2.746, 7.187, 23.819], [3.073, 1.942, 22.006], [7.013, 5.524, 18.319], [8.323, 8.941, 22.007], [4.93, 1.94, 16.168], [2.747, 3.69, 23.82], [7.374, 8.333, 19.246], [9.437, 0.191, 22.294], [0.554, 0.537, 15.771], [5.537, 5.355, 19.701], [1.861, 0.597, 19.871], [4.186, 0.191, 22.294], [5.555, 0.195, 23.768], [0.352, 5.445, 21.812], [8.324, 1.942, 22.005], [5.555, 7.194, 23.77], [7.832, 0.884, 17.152], [0.352, 8.944, 21.811], [5.521, 3.872, 15.262], [9.638, 0.16, 20.103], [6.852, 5.439, 23.396], [5.602, 8.944, 21.812], [9.776, 7.079, 20.188], [1.23, 2.594, 14.155], [7.997, 3.689, 23.819], [0.243, 1.892, 19.669], [4.494, 0.238, 20.165], [4.4, 9.109, 17.966], [1.89, 5.586, 18.291], [8.967, 9.814, 17.309], [0.239, 2.431, 15.768], [0.734, 7.58, 12.222], [1.256, 5.17, 12.286], [3.5, 0.374, 16.302], [9.274, 2.099, 18.162], [3.358, 0.47, 12.632], [4.754, 7.181, 20.11], [9.396, 4.358, 13.778], [2.668, 5.776, 16.061], [0.013, 6.072, 13.636], [3.976, 2.235, 14.345], [2.758, 0.184, 18.182], [4.169, 2.032, 18.157], [4.135, 8.816, 15.886], [2.817, 3.854, 16.432], [0.086, 9.07, 16.242], [1.295, 3.268, 12.32], [0.655, 5.185, 15.566], [10.043, 7.575, 17.692], [1.463, 3.676, 19.977]]}, "structure_after_r2SCAN": {"cell_angstrom": [10.5, 10.5, 29.0], "elements": "O Si Si O O Si Si O O Si O O Si O O O O O Si O O O O O O O O O Si O O Si O O O Si Si O O O Si O O O Si O O Si O O Si Si Si O Si O O O O Si O O Si Si Si O Si Si O O O O O O Hf O Hf Hf O O O O Hf Hf O Hf O O O O O O Hf Hf O O Hf Hf O O Hf O O Hf Hf O O O O Hf Hf O O Hf O O Hf O O O O O Hf O O Hf O Hf O Hf O O O O Hf O O O Hf O O O O Hf O O O O U O O O O U O O U Mg O U O Mg O Mg Mg O O O", "tags": "011101000001011010001111010101010000000011110111101000111001010111011001112211222121221112221211221122122221111211211122121212111222221211221121111111111111111111111111", "positions_angstrom": [[0.079, 10.281, 7.532], [8.609, 3.664, 12.476], [7.242, 5.82, 10.638], [0.729, 3.428, 9.645], [1.404, 2.57, 7.328], [7.053, 3.466, 8.944], [5.028, 10.358, 6.896], [2.867, 2.865, 5.218], [10.083, 4.404, 7.552], [9.795, 4.608, 5.94], [2.537, 8.238, 8.3], [8.557, 3.085, 9.376], [1.362, 2.436, 5.707], [9.15, 9.225, 11.677], [5.266, 1.102, 12.057], [9.0, 10.304, 5.373], [7.976, 7.222, 10.452], [5.268, 10.115, 8.475], [1.043, 3.939, 8.128], [8.203, 4.44, 5.589], [8.613, 9.254, 9.111], [5.809, 6.033, 11.367], [3.849, 9.871, 10.742], [0.652, 8.95, 9.994], [4.459, 1.349, 6.593], [9.735, 7.422, 14.756], [0.972, 0.906, 5.316], [4.914, 7.778, 9.707], [0.024, 10.211, 5.894], [3.138, 4.755, 13.972], [4.045, 9.175, 6.363], [5.911, 2.501, 11.672], [6.815, 3.069, 7.372], [0.403, 8.743, 5.373], [2.076, 5.134, 7.733], [9.358, 0.05, 8.584], [3.682, 5.298, 7.955], [0.218, 3.483, 5.18], [10.279, 6.094, 5.49], [7.656, 1.917, 5.253], [4.474, 6.494, 10.574], [1.258, 6.468, 9.884], [8.247, 4.981, 11.587], [4.972, 3.658, 12.376], [0.621, 7.326, 6.113], [4.005, 5.34, 9.529], [7.37, 2.644, 12.4], [5.133, 9.377, 9.922], [6.573, 9.489, 10.723], [2.228, 7.192, 5.903], [0.282, 9.061, 11.598], [4.264, 2.882, 6.064], [7.805, 0.562, 6.118], [8.265, 0.832, 7.663], [9.888, 2.572, 10.06], [6.073, 2.761, 10.052], [6.984, 5.078, 9.206], [6.435, 10.212, 6.114], [4.238, 3.925, 7.321], [1.639, 6.423, 11.456], [4.31, 6.599, 7.201], [3.23, 6.735, 11.59], [3.308, 7.849, 6.912], [4.247, 3.611, 13.815], [1.129, 7.804, 8.96], [9.956, 0.994, 9.763], [7.058, 3.302, 5.801], [8.034, 8.821, 10.553], [1.157, 10.146, 12.351], [5.545, 3.432, 5.184], [0.199, 7.421, 7.698], [9.853, 2.848, 11.675], [6.447, 3.355, 19.889], [1.023, 9.264, 17.535], [3.798, 3.427, 22.1], [-0.084, 3.43, 23.574], [5.197, 8.754, 19.407], [5.749, 5.288, 16.327], [5.214, 5.182, 21.617], [2.684, 5.177, 21.812], [2.358, -0.074, 23.622], [4.152, 4.839, 17.775], [6.462, 1.676, 23.2], [5.286, 1.7, 19.494], [7.935, 5.177, 21.812], [6.463, 8.675, 23.2], [4.499, 6.671, 15.774], [9.143, 3.488, 19.973], [6.279, 2.527, 17.359], [7.607, 6.925, 23.624], [5.167, 3.43, 23.572], [5.211, 1.68, 21.614], [8.873, 8.557, 18.963], [1.213, 8.674, 23.201], [9.39, 4.602, 17.675], [2.575, 1.925, 11.678], [1.213, 5.176, 23.202], [3.8, 6.927, 22.101], [2.08, 7.4, 15.588], [6.399, 0.244, 18.739], [1.213, 1.676, 23.2], [-0.083, -0.07, 23.573], [3.897, 3.48, 19.948], [9.05, 3.427, 22.1], [9.049, 6.928, 22.1], [-0.084, 6.931, 23.576], [-0.038, 1.68, 21.616], [8.445, 1.873, 15.473], [7.409, 5.818, 15.574], [9.262, 6.102, 16.13], [2.493, 3.509, 18.391], [2.685, 8.676, 21.812], [5.896, 0.351, 15.77], [-0.062, 5.154, 19.4], [7.608, -0.075, 23.622], [3.784, 9.503, 13.686], [7.799, 3.537, 18.42], [1.106, 1.909, 17.693], [2.358, 6.924, 23.624], [2.684, 1.678, 21.811], [6.69, 5.3, 18.174], [7.934, 8.677, 21.812], [4.631, 1.755, 16.029], [2.359, 3.426, 23.625], [6.988, 8.094, 19.035], [9.048, -0.072, 22.099], [0.074, 0.41, 15.552], [5.186, 5.105, 19.524], [1.468, 0.307, 19.66], [3.798, -0.073, 22.099], [5.166, -0.069, 23.573], [-0.036, 5.181, 21.617], [7.935, 1.678, 21.81], [5.166, 6.93, 23.575], [7.471, 0.64, 16.98], [-0.037, 8.68, 21.616], [5.269, 3.701, 15.128], [9.249, -0.09, 19.898], [6.463, 5.176, 23.201], [5.213, 8.68, 21.617], [9.37, 6.802, 19.98], [0.955, 2.422, 14.113], [7.609, 3.426, 23.624], [-0.121, 1.621, 19.477], [4.103, -0.016, 19.949], [4.032, 8.864, 17.768], [1.551, 5.353, 18.137], [8.585, 9.57, 17.141], [-0.16, 2.297, 15.629], [0.689, 7.56, 12.201], [1.081, 5.136, 12.204], [3.166, 0.182, 16.112], [8.923, 1.855, 17.954], [3.258, 0.385, 12.526], [4.379, 6.924, 19.909], [9.242, 4.186, 13.838], [2.442, 5.592, 15.92], [-0.197, 6.024, 13.477], [3.759, 2.074, 14.17], [2.441, -0.049, 18.001], [3.824, 1.802, 17.988], [3.846, 8.654, 15.657], [2.531, 3.634, 16.267], [-0.32, 8.919, 16.045], [1.259, 3.238, 12.35], [0.485, 5.131, 15.407], [9.707, 7.362, 17.514], [1.09, 3.409, 19.775]]}, "run_times": ["melt and quench of 2 cells with the learned potential PET-MAD, 64 runs (168 atoms): 2,465 to 4,937 s each on 4 vCPUs (AMD EPYC, Intel Xeon).", "r²SCAN relaxation, 128 runs (168 atoms): 427 to 2,432 s each on 16 vCPUs (AMD EPYC, Intel Xeon).", "HSE06 single point, 4 runs (168 atoms): 837 to 1,033 s each on 16 vCPUs (AMD EPYC)."]}